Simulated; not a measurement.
{"material": "amorphous Al₀.₆Ta₀.₄O₁.₃₈N₀.₃₅ on GaN", "family": "amorphous insulators on GaN and silicon carbide", "design": {"channel": "GaN", "host": "Al", "guest": "Ta", "share": 0.4, "nitrogen": 0.2}, "what": "one cell of amorphous Al₀.₆Ta₀.₄O₁.₃₈N₀.₃₅", "formula": "Al24Ta16N14O55", "method": "Quenched from the melt with the learned potential PET-MAD, which also gave the vibrations, and relaxed with its cell in r²SCAN (our DFT code). The gap with vibrations is from one snapshot, so its difference from the gap at rest is noisy. A gap is at Γ. It passes over one filled level for every 20 anions, and up to as many empty ones that are spread over fewer than ten atoms. The optical permittivity is from r²SCAN in VASP.", "check_against_measurements": {"summary": "Barriers for holes were compared with 18 photoemission values from three groups, mostly of simple oxides on GaN. A change of insulator within one group's values was 0.63 eV off, against 1.03 eV for predicting no change, but among the metal oxides alone it was hardly better than predicting no change. Barriers for electrons failed the same check (1.6 eV off, no better than no change), and oxynitrides, the interface's own dipole and the other properties are unchecked.", "properties": {"barrier for holes": {"bar": "missed, with an error in a change of 0.63 eV, where 0.5 was allowed and predicting no change gives 1.03", "least_change_taken_as_resolved": "0.65 eV"}}, "failed": {"barrier for electrons": "an error in a change of 1.63 eV, against a bar of 0.50 and 1.60 for predicting no change"}}, "known_limit": "Against 12 measured cases on GaN and SiC, ten of this method's conduction edges were within about 0.8 eV, as often high as low. MgO's was about 3 eV too low, and that of an oxide of Al and Ti 1.5 eV too high. So a change in the barrier for electrons between insulators was no better than predicting none.", "caveats": ["By our own rule, a cell is partly crystallised if its cations' strongest Bragg peak is over half a perfect crystal's. Glassy ones have 0.15 to 0.4 of it, and some lie between.", "The hybrid's gaps of these glasses can miss those of real films by about 2 eV either way. Silica's is 9.9 eV against a measured 8.9 (Afanas'ev and Stesmans, 2000), and MgO's barriers on GaN are 2.3 eV for holes and 0.1 for electrons, against a measured 1.2 and 2.8 (Supardan and colleagues, 2019)."], "quench_ps": 14.1, "partly_crystallised": false, "density_g_cm3": 5.579, "optical_permittivity_zz": 3.854, "gap_ev": {"r2scan": 3.57, "hse06": 4.455, "dielectric_dependent_pbe0": 5.288, "dielectric_dependent_pbe0_with_vibrations": 4.946}, "cations": {"Al": {"anions_around": 4.25, "median_bond_angstrom": 1.818}, "Ta": {"anions_around": 5.312, "median_bond_angstrom": 1.963}}, "largest_force_left_ev_angstrom": 0.026, "structure_from_learned_potential": {"lattice_angstrom": [[11.171, 0.0, 0.0], [0.0, 11.171, 0.0], [0.0, 0.0, 11.171]], "sites_fractional": [["Ta", 0.4907, 0.8692, 0.7848], ["Al", 0.025, 0.5762, 0.1489], ["Ta", 0.9948, 0.2877, 0.239], ["O", 0.6946, 0.1942, 0.8262], ["Al", 0.9311, 0.984, 0.2151], ["O", 0.2172, 0.5029, 0.9905], ["Al", 0.4915, 0.1667, 0.295], ["O", 0.3358, 0.938, 0.7915], ["O", 0.2919, 0.7494, 0.2043], ["N", 0.3161, 0.6334, 0.606], ["O", 0.4996, 0.3728, 0.0397], ["Ta", 0.376, 0.4912, 0.0887], ["O", 0.4122, 0.7423, 0.4001], ["N", 0.014, 0.4069, 0.1238], ["O", 0.1887, 0.7092, 0.8212], ["O", 0.6263, 0.8326, 0.3439], ["Ta", 0.0313, 0.4288, 0.7629], ["O", 0.443, 0.3147, 0.332], ["Al", 0.439, 0.2536, 0.9372], ["Ta", 0.1625, 0.33, 0.0339], ["Al", 0.7075, 0.0649, 0.6704], ["Al", 0.1757, 0.8311, 0.1303], ["N", 0.7981, 0.6192, 0.6734], ["O", 0.6698, 0.5345, 0.9542], ["O", 0.4515, 0.8726, 0.5883], ["N", 0.2776, 0.3837, 0.1665], ["O", 0.7068, 0.05, 0.044], ["Al", 0.0744, 0.9014, 0.494], ["Al", 0.1908, 0.7224, 0.6595], ["O", 0.9651, 0.3836, 0.6135], ["N", 0.7018, 0.3916, 0.5149], ["Ta", 0.2487, 0.6629, 0.3529], ["N", 0.5263, 0.7082, 0.7415], ["O", 0.8643, 0.0612, 0.6932], ["Ta", 0.0173, 0.7318, 0.9049], ["O", 0.893, 0.558, 0.4383], ["Ta", 0.6792, 0.9871, 0.3874], ["O", 0.4877, 0.1075, 0.9611], ["Al", 0.8174, 0.5655, 0.8407], ["O", 0.4665, 0.2922, 0.7901], ["Al", 0.6746, 0.5408, 0.5953], ["Ta", 0.9151, 0.6711, 0.5582], ["O", 0.7447, 0.3006, 0.0553], ["O", 0.2062, 0.4653, 0.7419], ["O", 0.2634, 0.1849, 0.3539], ["N", 0.4473, 0.5746, 0.2232], ["Ta", 0.789, 0.7322, 0.0872], ["Al", 0.2613, 0.5705, 0.8509], ["O", 0.6149, 0.1704, 0.6015], ["O", 0.8375, 0.9812, 0.3393], ["O", 0.4107, 0.5613, 0.9118], ["O", 0.6299, 0.9783, 0.7819], ["Al", 0.7449, 0.1596, 0.1435], ["O", 0.2919, 0.9584, 0.3511], ["O", 0.2115, 0.3074, 0.5579], ["O", 0.1543, 0.8761, 0.6341], ["O", 0.0874, 0.9463, 0.213], ["O", 0.5029, 0.049, 0.4029], ["O", 0.303, 0.0692, 0.572], ["N", 0.6401, 0.436, 0.2582], ["O", 0.8668, 0.3203, 0.3576], ["O", 0.2872, 0.2488, 0.959], ["Al", 0.4603, 0.7105, 0.5692], ["O", 0.0619, 0.6347, 0.6244], ["O", 0.4908, 0.8748, 0.9507], ["Al", 0.1932, 0.1623, 0.4986], ["Al", 0.6345, 0.0736, 0.9123], ["Al", 0.8056, 0.2732, 0.9061], ["N", 0.4559, 0.393, 0.5539], ["O", 0.7034, 0.9678, 0.5448], ["O", 0.1268, 0.1928, 0.1513], ["O", 0.0112, 0.9034, 0.8647], ["O", 0.1225, 0.594, 0.2684], ["O", 0.9335, 0.8322, 0.5173], ["Al", 0.235, 0.9986, 0.6957], ["Ta", 0.2364, 0.0592, 0.2335], ["Al", 0.8697, 0.4104, 0.493], ["Ta", 0.5093, 0.475, 0.3676], ["O", 0.4794, 0.9065, 0.1768], ["N", 0.3029, 0.4942, 0.404], ["O", 0.0738, 0.3219, 0.8839], ["O", 0.9176, 0.1599, 0.9208], ["N", 0.8367, 0.7175, 0.9245], ["N", 0.6605, 0.1674, 0.2881], ["O", 0.1524, 0.7741, 0.4293], ["O", 0.8625, 0.872, 0.1313], ["O", 0.8477, 0.4026, 0.8314], ["Al", 0.4245, 0.9864, 0.0516], ["Al", 0.6512, 0.4287, 0.0857], ["Al", 0.2677, 0.3469, 0.3275], ["Ta", 0.5659, 0.3186, 0.6584], ["N", 0.0763, 0.7187, 0.061], ["O", 0.1045, 0.3338, 0.3502], ["O", 0.1263, 0.1024, 0.7438], ["O", 0.5663, 0.6039, 0.4941], ["N", 0.9954, 0.5695, 0.8468], ["O", 0.3933, 0.114, 0.1765], ["Al", 0.5533, 0.5782, 0.8415], ["Al", 0.7066, 0.3162, 0.3559], ["O", 0.084, 0.0544, 0.4625], ["O", 0.6117, 0.4764, 0.7307], ["Al", 0.3905, 0.9716, 0.4804], ["Ta", 0.2997, 0.4545, 0.5755], ["Ta", 0.98, 0.0571, 0.8081], ["Ta", 0.5005, 0.7627, 0.2452], ["O", 0.9013, 0.1399, 0.1823], ["O", 0.6269, 0.7151, 0.1351], ["O", 0.8705, 0.6092, 0.1626], ["O", 0.2656, 0.957, 0.08]]}, "structure_after_r2scan": {"lattice_angstrom": [[11.518, 0.082, 0.066], [0.082, 10.947, 0.194], [0.066, 0.194, 10.907]], "sites_fractional": [["Ta", 0.4831, 0.8779, 0.7852], ["Al", 0.0183, 0.5836, 0.1751], ["Ta", 0.9995, 0.279, 0.253], ["O", 0.6769, 0.2236, 0.8334], ["Al", 0.9301, 0.9791, 0.2132], ["O", 0.2229, 0.5079, 0.9756], ["Al", 0.4831, 0.1673, 0.2926], ["O", 0.3278, 0.9456, 0.7865], ["O", 0.2792, 0.7315, 0.1866], ["N", 0.3263, 0.6218, 0.6409], ["O", 0.4885, 0.3683, 0.0509], ["Ta", 0.3768, 0.5041, 0.0849], ["O", 0.4143, 0.7293, 0.3987], ["N", 0.0191, 0.414, 0.1475], ["O", 0.1834, 0.7132, 0.8093], ["O", 0.6271, 0.8249, 0.3502], ["Ta", 0.0414, 0.4223, 0.7624], ["O", 0.4423, 0.3198, 0.3284], ["Al", 0.4285, 0.2601, 0.9404], ["Ta", 0.1647, 0.3483, 0.0401], ["Al", 0.7054, 0.048, 0.6642], ["Al", 0.1679, 0.8286, 0.1226], ["N", 0.8147, 0.6263, 0.6439], ["O", 0.6453, 0.541, 0.9788], ["O", 0.4399, 0.8692, 0.5879], ["N", 0.2705, 0.4073, 0.1742], ["O", 0.6991, 0.0578, 0.0479], ["Al", 0.0905, 0.9023, 0.4756], ["Al", 0.1894, 0.7236, 0.6374], ["O", 0.9731, 0.3592, 0.6203], ["N", 0.7128, 0.3862, 0.5306], ["Ta", 0.255, 0.6602, 0.3475], ["N", 0.5337, 0.7184, 0.7454], ["O", 0.8545, 0.0553, 0.6912], ["Ta", 0.0265, 0.7313, 0.8993], ["O", 0.9069, 0.5307, 0.424], ["Ta", 0.6704, 0.9851, 0.3855], ["O", 0.4809, 0.1094, 0.9562], ["Al", 0.8419, 0.5793, 0.81], ["O", 0.4576, 0.3108, 0.7903], ["Al", 0.6861, 0.5442, 0.5936], ["Ta", 0.9353, 0.6595, 0.5236], ["O", 0.7405, 0.3078, 0.0634], ["O", 0.2088, 0.4497, 0.7446], ["O", 0.2798, 0.1821, 0.3489], ["N", 0.4574, 0.5764, 0.2182], ["Ta", 0.7958, 0.7353, 0.0783], ["Al", 0.2754, 0.5776, 0.8231], ["O", 0.6188, 0.1671, 0.6059], ["O", 0.8204, 0.9759, 0.3263], ["O", 0.4116, 0.5659, 0.9061], ["O", 0.6243, 0.9851, 0.7901], ["Al", 0.7475, 0.1611, 0.1492], ["O", 0.288, 0.9449, 0.3497], ["O", 0.2306, 0.3008, 0.5607], ["O", 0.1318, 0.8834, 0.6361], ["O", 0.0833, 0.9372, 0.2129], ["O", 0.4961, 0.0436, 0.4029], ["O", 0.2808, 0.0638, 0.5622], ["N", 0.6417, 0.434, 0.2724], ["O", 0.8664, 0.2964, 0.3712], ["O", 0.2819, 0.253, 0.9709], ["Al", 0.4625, 0.7055, 0.5798], ["O", 0.0719, 0.62, 0.6027], ["O", 0.4718, 0.8695, 0.9533], ["Al", 0.1832, 0.1731, 0.4815], ["Al", 0.6278, 0.0884, 0.9149], ["Al", 0.795, 0.2905, 0.9085], ["N", 0.4717, 0.3917, 0.5545], ["O", 0.7, 0.9494, 0.5455], ["O", 0.1271, 0.1943, 0.1587], ["O", 0.0077, 0.9103, 0.8756], ["O", 0.1046, 0.616, 0.3014], ["O", 0.9613, 0.82, 0.4614], ["Al", 0.2179, 0.0014, 0.6969], ["Ta", 0.2307, 0.0565, 0.2341], ["Al", 0.8742, 0.3914, 0.5043], ["Ta", 0.5124, 0.476, 0.3737], ["O", 0.4687, 0.9003, 0.1802], ["N", 0.3051, 0.496, 0.4133], ["O", 0.0648, 0.3227, 0.9021], ["O", 0.8993, 0.1681, 0.9128], ["N", 0.8455, 0.7115, 0.9125], ["N", 0.6541, 0.167, 0.2932], ["O", 0.1924, 0.7685, 0.464], ["O", 0.8689, 0.8776, 0.1138], ["O", 0.8476, 0.4168, 0.8292], ["Al", 0.414, 0.9876, 0.0521], ["Al", 0.6369, 0.4276, 0.0971], ["Al", 0.2758, 0.3479, 0.3331], ["Ta", 0.5804, 0.3189, 0.6713], ["N", 0.0722, 0.7106, 0.0618], ["O", 0.1107, 0.3092, 0.3726], ["O", 0.1096, 0.1115, 0.7362], ["O", 0.5719, 0.6046, 0.4994], ["N", 0.005, 0.5733, 0.8261], ["O", 0.3883, 0.1105, 0.1728], ["Al", 0.5584, 0.5834, 0.8498], ["Al", 0.7092, 0.3088, 0.3705], ["O", 0.0896, 0.0585, 0.4217], ["O", 0.6237, 0.4853, 0.7362], ["Al", 0.3792, 0.9712, 0.4783], ["Ta", 0.315, 0.4434, 0.5877], ["Ta", 0.9686, 0.0631, 0.8061], ["Ta", 0.5154, 0.7578, 0.2464], ["O", 0.9028, 0.1412, 0.1811], ["O", 0.638, 0.7325, 0.1289], ["O", 0.8688, 0.6184, 0.1764], ["O", 0.2587, 0.9588, 0.079]]}, "run_times": ["r²SCAN and HSE06 on the channel's crystal in our DFT code (4 atoms): 11 s on 16 vCPUs (Intel Xeon).", "melt, quench and vibrations of the glass with PET-MAD, 6 runs (109 atoms): 1,528 to 2,719 s each on 4 vCPUs (AMD EPYC).", "r²SCAN relaxation of the glass in our DFT code, 6 runs (109 atoms): 95 to 395 s each on 16 vCPUs (AMD EPYC).", "levels of the glass in our DFT code, once with HSE06 and twice with dielectric-dependent PBE0, 6 runs (109 atoms): 181 to 647 s each on 16 vCPUs (AMD EPYC, Intel Xeon).", "melt and quench of the insulator on the channel with PET-MAD, 10 runs (299 atoms): 1,351 to 4,237 s each on 16 vCPUs (AMD EPYC).", "r²SCAN relaxation of the stack in our DFT code, 10 runs (389 atoms): 424 to 868 s each on 16 vCPUs (AMD EPYC, Intel Xeon)."]}